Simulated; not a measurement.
{"formula": "Mg2Co2In", "space_group": "Immm", "property": "electric field gradients and quadrupole couplings", "method": {"name": "r²SCAN", "program": "dft", "known_error": "In our tests on 74 crystals, none a known magnet or with a U, 83 quadrupole couplings lay typically 10% from the measured ones, but small ones can be far off, and in four salts with nearly degenerate d orbitals Fe's Mössbauer splittings were mostly 1.6 to 3 times too large."}, "notes": ["The gradients are for atoms at rest. Vzz is the tensor's principal value of largest size. A coupling is the size of eQVzz/h, for the isotope's tabulated quadrupole moment Q (Stone, IAEA, INDC(NDS)-0833, 2021).", "Spin–orbit coupling is left out, which can move the gradients at and beside In. In our tests it moved some heavy elements' by next to nothing, and Bi's in Bi₂Se₃ by over half.", "The gradients are those of the magnetic state, whose order, uneven filling of the orbitals or slight distortion can give a site a gradient or an asymmetry that the structure's symmetry forbids. Where it makes a site's atoms differ, the largest is given. An NQR line leaves out the hyperfine field of that order, which would split it.", "The remaining notes are on the crystal's structure and ground state.", "r²SCAN puts the magnetic metals Cr, Fe and Co too low in energy beside many of their compounds, so one that has been made can seem unstable, most of all where that element is among its competing phases.", "r²SCAN can give a metal moments that are too large, or that the real one lacks, and can choose the wrong order."], "caution": "Some of these results are doubtful; see the notes after them.", "structure": {"cell": {"a": 4.325, "b": 5.115, "c": 7.644}, "sites": [["Mg", "4i", 0, 0, 0.3068], ["Co", "4g", 0, 0.2722, 0], ["In", "2b", 0, 0.5, 0.5]], "relaxed_in": "r²SCAN", "starting_structure": "a guess, made by putting other elements into a known structure and scaling its cell"}, "values": {"sites": {"Mg": {"Vzz_1e21_V_per_m2": 1.13, "asymmetry": 0.75, "isotope": "25Mg", "quadrupole_coupling_size_MHz": 5.43, "highest_NQR_line_MHz": 1.5}, "Co": {"Vzz_1e21_V_per_m2": -3.2, "asymmetry": 0.04, "isotope": "59Co", "quadrupole_coupling_size_MHz": 32.5, "highest_NQR_line_MHz": 6.97}, "In": {"Vzz_1e21_V_per_m2": 24.2, "asymmetry": 0.65, "Vzz_axis": "along c", "isotope": "115In", "quadrupole_coupling_size_MHz": 452, "highest_NQR_line_MHz": 72.7}}}, "ground_state": {"method": "r²SCAN", "program": "dft", "energy_above_hull_meV_per_atom": 208, "magnetic_order": "antiferromagnetic"}, "notes_on_the_results": {"notes": ["By Löwdin's projections, In's p orbital along the axis of Vzz holds 0.96 electrons, and the two across it 1.11 each on average. These counts move charge from anions to cations, so they compare only between sites with like neighbours, and to about 0.03 electron. In our tests an imbalance of under 0.2 electron followed the gradient poorly.", "At Mg and Co, a coarser mesh of k-points may change the gradient by up to a quarter, or by 0.04 × 10²¹ V/m² where it is small.", "The remaining notes are on the crystal's structure and ground state.", "The crystal's relaxation moved far from the starting structure."]}, "run_times": {"this_property": ["r²SCAN single point with electric field gradients, 2 runs (10 atoms, spin-polarised): 40 s (1,080 k-points) and 62 s (2,304 k-points) on 16 vCPUs (AMD EPYC).", "r²SCAN single point (10 atoms, 540 k-points, spin-polarised): 35 s on 16 vCPUs (Intel Xeon).", "Together these used 37 vCPU-minutes."]}}